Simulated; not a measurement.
{"formula": "Nd(NO3)3·6H2O", "space_group": "P-1", "property": "electric field gradients and quadrupole couplings", "method": {"name": "r²SCAN+rVV10", "program": "our DFT code", "known_error": "In our tests on 74 crystals, 83 quadrupole couplings of various elements lay typically 10% from the measured ones, and within 25% four times in five, though small ones can be far off."}, "notes": ["The gradients are for atoms at rest. Vzz is the tensor's principal value of largest size. A coupling is the size of eQVzz/h, for the isotope's tabulated quadrupole moment Q (Stone, IAEA, INDC(NDS)-0833, 2021). A site's number counts its element's sites in the structure's order.", "Our tests had no ²H, and no ¹⁴N in a molecule. Where water or a CH₃, NH₃ or NH₄ group turns, a measured coupling is an average, and can be far smaller.", "Any hyperfine field from the 4f moments of Nd is left out.", "The remaining notes are on the crystal's structure and ground state.", "Nd is calculated as trivalent, with its 4f electrons held in the core, so their moment and levels are left out. Its PAW file is pslibrary's, regenerated with an added f projector that was set by agreement with VASP.", "The gap in r²SCAN+rVV10 is usually too narrow, but the 4f levels that are left out, above all Pr's and Tb's, can really lie inside a wide gap, and make the real one narrower still."], "caution": "Some of these results are doubtful; see the notes after them.", "values": {"sites": {"N1": {"Vzz_1e21_V_per_m2": -0.45, "asymmetry": 0.87, "Vzz_axis": "at 79° to its shortest bond (to O)", "isotope": "14N", "quadrupole_coupling_size_MHz": 0.224, "highest_NQR_line_MHz": 0.217}, "N2": {"Vzz_1e21_V_per_m2": 0.62, "asymmetry": 0.48, "Vzz_axis": "towards a neighbouring O", "isotope": "14N", "quadrupole_coupling_size_MHz": 0.306, "highest_NQR_line_MHz": 0.266}, "N3": {"Vzz_1e21_V_per_m2": 0.28, "asymmetry": 0.95, "Vzz_axis": "at 85° to its shortest bond (to O)", "isotope": "14N", "quadrupole_coupling_size_MHz": 0.138, "highest_NQR_line_MHz": 0.136}, "H1": {"Vzz_1e21_V_per_m2": 3.93, "asymmetry": 0.12, "isotope": "2H", "quadrupole_coupling_size_MHz": 0.272, "highest_NQR_line_MHz": 0.212}, "H2": {"Vzz_1e21_V_per_m2": 3.94, "asymmetry": 0.12, "isotope": "2H", "quadrupole_coupling_size_MHz": 0.272, "highest_NQR_line_MHz": 0.213}, "H3": {"Vzz_1e21_V_per_m2": 3.44, "asymmetry": 0.13, "isotope": "2H", "quadrupole_coupling_size_MHz": 0.238, "highest_NQR_line_MHz": 0.186}, "H4": {"Vzz_1e21_V_per_m2": 3.54, "asymmetry": 0.13, "isotope": "2H", "quadrupole_coupling_size_MHz": 0.245, "highest_NQR_line_MHz": 0.191}, "H5": {"Vzz_1e21_V_per_m2": 3.98, "asymmetry": 0.13, "isotope": "2H", "quadrupole_coupling_size_MHz": 0.275, "highest_NQR_line_MHz": 0.215}, "H6": {"Vzz_1e21_V_per_m2": 3.78, "asymmetry": 0.14, "isotope": "2H", "quadrupole_coupling_size_MHz": 0.262, "highest_NQR_line_MHz": 0.205}, "H7": {"Vzz_1e21_V_per_m2": 3.12, "asymmetry": 0.13, "isotope": "2H", "quadrupole_coupling_size_MHz": 0.216, "highest_NQR_line_MHz": 0.169}, "H8": {"Vzz_1e21_V_per_m2": 3.21, "asymmetry": 0.12, "isotope": "2H", "quadrupole_coupling_size_MHz": 0.222, "highest_NQR_line_MHz": 0.173}, "H9": {"Vzz_1e21_V_per_m2": 2.98, "asymmetry": 0.16, "isotope": "2H", "quadrupole_coupling_size_MHz": 0.206, "highest_NQR_line_MHz": 0.163}, "H10": {"Vzz_1e21_V_per_m2": 4.13, "asymmetry": 0.09, "isotope": "2H", "quadrupole_coupling_size_MHz": 0.285, "highest_NQR_line_MHz": 0.221}, "H11": {"Vzz_1e21_V_per_m2": 3.1, "asymmetry": 0.15, "isotope": "2H", "quadrupole_coupling_size_MHz": 0.214, "highest_NQR_line_MHz": 0.169}, "H12": {"Vzz_1e21_V_per_m2": 3.96, "asymmetry": 0.08, "isotope": "2H", "quadrupole_coupling_size_MHz": 0.274, "highest_NQR_line_MHz": 0.211}, "Nd": {"Vzz_1e21_V_per_m2": null}, "O1": {"Vzz_1e21_V_per_m2": 20.6, "asymmetry": 0.88, "isotope": "17O", "quadrupole_coupling_size_MHz": 12.7, "highest_NQR_line_MHz": 3.43}, "O2": {"Vzz_1e21_V_per_m2": 19.9, "asymmetry": 0.99, "isotope": "17O", "quadrupole_coupling_size_MHz": 12.3, "highest_NQR_line_MHz": 3.27}, "O3": {"Vzz_1e21_V_per_m2": 21.8, "asymmetry": 0.65, "isotope": "17O", "quadrupole_coupling_size_MHz": 13.5, "highest_NQR_line_MHz": 3.78}, "O4": {"Vzz_1e21_V_per_m2": 22.3, "asymmetry": 0.58, "isotope": "17O", "quadrupole_coupling_size_MHz": 13.8, "highest_NQR_line_MHz": 3.91}, "O5": {"Vzz_1e21_V_per_m2": 21.5, "asymmetry": 0.67, "isotope": "17O", "quadrupole_coupling_size_MHz": 13.3, "highest_NQR_line_MHz": 3.72}, "O6": {"Vzz_1e21_V_per_m2": 21.5, "asymmetry": 0.67, "isotope": "17O", "quadrupole_coupling_size_MHz": 13.3, "highest_NQR_line_MHz": 3.72}, "O7": {"Vzz_1e21_V_per_m2": 21.1, "asymmetry": 0.73, "isotope": "17O", "quadrupole_coupling_size_MHz": 13.0, "highest_NQR_line_MHz": 3.6}, "O8": {"Vzz_1e21_V_per_m2": 21.1, "asymmetry": 0.66, "isotope": "17O", "quadrupole_coupling_size_MHz": 13.0, "highest_NQR_line_MHz": 3.65}, "O9": {"Vzz_1e21_V_per_m2": -14.0, "asymmetry": 0.74, "isotope": "17O", "quadrupole_coupling_size_MHz": 8.66, "highest_NQR_line_MHz": 2.39}, "O10": {"Vzz_1e21_V_per_m2": -14.3, "asymmetry": 0.74, "isotope": "17O", "quadrupole_coupling_size_MHz": 8.86, "highest_NQR_line_MHz": 2.45}, "O11": {"Vzz_1e21_V_per_m2": 20.6, "asymmetry": 0.96, "isotope": "17O", "quadrupole_coupling_size_MHz": 12.7, "highest_NQR_line_MHz": 3.39}, "O12": {"Vzz_1e21_V_per_m2": -11.7, "asymmetry": 0.81, "isotope": "17O", "quadrupole_coupling_size_MHz": 7.23, "highest_NQR_line_MHz": 1.97}, "O13": {"Vzz_1e21_V_per_m2": -13.3, "asymmetry": 0.81, "isotope": "17O", "quadrupole_coupling_size_MHz": 8.26, "highest_NQR_line_MHz": 2.25}, "O14": {"Vzz_1e21_V_per_m2": -12.9, "asymmetry": 0.87, "isotope": "17O", "quadrupole_coupling_size_MHz": 7.98, "highest_NQR_line_MHz": 2.16}, "O15": {"Vzz_1e21_V_per_m2": -15.2, "asymmetry": 0.74, "isotope": "17O", "quadrupole_coupling_size_MHz": 9.39, "highest_NQR_line_MHz": 2.59}}}, "structure": {"cell": {"a": 6.555, "b": 8.952, "c": 11.543, "alpha": 69.17, "beta": 88.24, "gamma": 70.55}, "sites": [["N", "2i", 0.0653, 0.1635, 0.0059], ["N", "2i", 0.0734, 0.1667, 0.6747], ["N", "2i", 0.1804, 0.2688, 0.3151], ["H", "2i", 0.2016, 0.5341, 0.9909], ["H", "2i", 0.2196, 0.5303, 0.4843], ["H", "2i", 0.2411, 0.841, 0.4376], ["H", "2i", 0.2747, 0.8329, 0.8815], ["H", "2i", 0.3017, 0.749, 0.2124], ["H", "2i", 0.3667, 0.8937, 0.1131], ["H", "2i", 0.382, 0.6791, 0.633], ["H", "2i", 0.395, 0.6628, 0.7746], ["H", "2i", 0.3945, 0.3594, 0.0269], ["H", "2i", 0.4212, 0.8966, 0.473], ["H", "2i", 0.4131, 0.3564, 0.5444], ["H", "2i", 0.4571, 0.8707, 0.7993], ["Nd", "2i", 0.1956, 0.4034, 0.7742], ["O", "2i", -0.004, 0.9272, 0.9024], ["O", "2i", 0.0309, 0.0739, 0.6302], ["O", "2i", 0.0641, 0.6933, 0.065], ["O", "2i", 0.0733, 0.6966, 0.324], ["O", "2i", 0.0896, 0.3398, 0.3894], ["O", "2i", 0.1018, 0.3401, 0.2022], ["O", "2i", 0.2604, 0.1336, 0.7216], ["O", "2i", 0.2577, 0.1161, 0.9791], ["O", "2i", 0.2842, 0.4479, 0.9587], ["O", "2i", 0.2992, 0.4472, 0.5629], ["O", "2i", 0.3402, 0.1372, 0.3501], ["O", "2i", 0.3878, 0.6018, 0.7196], ["O", "2i", 0.3848, 0.7967, 0.4837], ["O", "2i", 0.4189, 0.7792, 0.8599], ["O", "2i", 0.4237, 0.7781, 0.174]], "relaxed_in": "r²SCAN+rVV10", "starting_structure": "a calculated one from the Materials Project"}, "ground_state": {"method": "r²SCAN+rVV10", "program": "our DFT code", "energy_above_hull_meV_per_atom": 0, "magnetic_order_without_4f_moments": "none"}, "notes_on_the_results": {"notes": ["In 10²¹ V/m², Vzz comes out as −6.29 (asymmetry 0.50) at Nd. That isn't given as a value, since the 4f electrons are frozen as a round shell, which leaves out their own gradient.", "By Löwdin's projections, N1's p orbital along the axis of Vzz holds 1.15 electrons, and the two across it 0.99 each on average; N2's p orbital along the axis of Vzz holds 0.98 electrons, and the two across it 1.07 each on average; N3's p orbital along the axis of Vzz holds 0.98 electrons, and the two across it 1.07 each on average. These counts move charge from anions to cations, so they compare only between sites with like neighbours, and to about 0.03 electron. In our tests an imbalance of under 0.2 electron followed the gradient poorly.", "Where the asymmetry is near 1, Vzz's sign and axis say little.", "The remaining notes are on the crystal's structure and ground state.", "Learned potentials relaxed some other structures of this formula and put them higher, and DFT didn't calculate them, so one may still be lower."]}, "run_times": {"this_property": ["Our DFT code, r²SCAN+rVV10 single point with electric field gradients (62 atoms, 72 k-points): 66 s on 16 vCPUs (Intel Xeon).", "Our DFT code, r²SCAN+rVV10 single point (62 atoms, 72 k-points): 51 s on 16 vCPUs (Intel Xeon).", "Together these used 31 vCPU-minutes."]}}